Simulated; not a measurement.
{"formula": "C3H5N13O2", "space_group": "C2/c", "property": "electric field gradients and quadrupole couplings", "method": {"name": "r²SCAN+rVV10", "program": "dft", "known_error": "In our tests on 74 crystals, 83 quadrupole couplings of various elements lay typically 10% from the measured ones, and within 25% four times in five, though small ones can be far off."}, "notes": ["The gradients are for atoms at rest. Vzz is the tensor's principal value of largest size. A coupling is the size of eQVzz/h, for the isotope's tabulated quadrupole moment Q (Stone, IAEA, INDC(NDS)-0833, 2021). A site's number counts its element's sites in the structure's order.", "Our tests had no ²H, and no ¹⁴N in a molecule. Where water or a CH₃, NH₃ or NH₄ group turns, a measured coupling is an average, and can be far smaller.", "The remaining notes are on the crystal's structure and ground state.", "The gap in r²SCAN+rVV10 is typically 20 to 30% too narrow, by our tests."], "caution": "Some of these results are doubtful; see the notes after them.", "values": {"sites": {"C1": {"Vzz_1e21_V_per_m2": 1.37, "asymmetry": 0.7}, "C2": {"Vzz_1e21_V_per_m2": 1.41, "asymmetry": 0.41}, "H1": {"Vzz_1e21_V_per_m2": -0.46, "asymmetry": 0.26, "isotope": "2H", "quadrupole_coupling_size_MHz": 0.032, "highest_NQR_line_MHz": 0.026}, "H2": {"Vzz_1e21_V_per_m2": 3.39, "asymmetry": 0.16, "isotope": "2H", "quadrupole_coupling_size_MHz": 0.234, "highest_NQR_line_MHz": 0.185}, "H3": {"Vzz_1e21_V_per_m2": 2.23, "asymmetry": 0.24, "isotope": "2H", "quadrupole_coupling_size_MHz": 0.154, "highest_NQR_line_MHz": 0.125}, "O": {"Vzz_1e21_V_per_m2": 26.1, "asymmetry": 0.2, "isotope": "17O", "quadrupole_coupling_size_MHz": 16.1, "highest_NQR_line_MHz": 4.8}, "N1": {"Vzz_1e21_V_per_m2": -8.39, "asymmetry": 0.46, "Vzz_axis": "at 90° to the line to its nearest atom, an H", "isotope": "14N", "quadrupole_coupling_size_MHz": 4.14, "highest_NQR_line_MHz": 3.58}, "N2": {"Vzz_1e21_V_per_m2": -7.75, "asymmetry": 0.61, "Vzz_axis": "at 44° to its shortest bond (to C)", "isotope": "14N", "quadrupole_coupling_size_MHz": 3.83, "highest_NQR_line_MHz": 3.46}, "N3": {"Vzz_1e21_V_per_m2": -9.28, "asymmetry": 0.62, "Vzz_axis": "at 47° to its shortest bond (to N)", "isotope": "14N", "quadrupole_coupling_size_MHz": 4.59, "highest_NQR_line_MHz": 4.15}, "N4": {"Vzz_1e21_V_per_m2": -8.62, "asymmetry": 0.61, "Vzz_axis": "at 55° to its shortest bond (to N)", "isotope": "14N", "quadrupole_coupling_size_MHz": 4.26, "highest_NQR_line_MHz": 3.85}, "N5": {"Vzz_1e21_V_per_m2": -6.62, "asymmetry": 0.98, "isotope": "14N", "quadrupole_coupling_size_MHz": 3.27, "highest_NQR_line_MHz": 3.25}, "N6": {"Vzz_1e21_V_per_m2": -6.34, "asymmetry": 0.67, "Vzz_axis": "at 90° to its shortest bond (to O)", "isotope": "14N", "quadrupole_coupling_size_MHz": 3.14, "highest_NQR_line_MHz": 2.87}, "N7": {"Vzz_1e21_V_per_m2": -8.08, "asymmetry": 0.99, "isotope": "14N", "quadrupole_coupling_size_MHz": 3.99, "highest_NQR_line_MHz": 3.98}}}, "structure": {"cell": {"a": 7.378, "b": 8.993, "c": 13.5, "beta": 98.65}, "sites": [["C", "4e", 0, 0.1323, 0.25], ["C", "8f", 0.0453, 0.4501, 0.9707], ["H", "4a", 0, 0, 0], ["H", "8f", 0.0833, 0.0737, 0.8018], ["H", "8f", 0.2445, 0.1974, 0.3487], ["O", "8f", 0.1473, 0.03, 0.4764], ["N", "4e", 0, 0.9862, 0.25], ["N", "8f", 0.0285, 0.3464, 0.5937], ["N", "8f", 0.0737, 0.3668, 0.2812], ["N", "8f", 0.1105, 0.283, 0.8694], ["N", "8f", 0.1223, 0.224, 0.3022], ["N", "8f", 0.2277, 0.4465, 0.9709], ["N", "8f", 0.233, 0.1582, 0.092]], "relaxed_in": "r²SCAN+rVV10", "starting_structure": "a calculated one from the Materials Cloud three-dimensional crystals database, as copied in the data set Massive Atomic Diversity"}, "ground_state": {"method": "r²SCAN+rVV10", "program": "dft", "energy_above_hull_meV_per_atom": 453, "magnetic_order": "none"}, "notes_on_the_results": {"notes": ["By Löwdin's projections, N1's p orbital along the axis of Vzz holds 1.67 electrons, and the two across it 1.29 each on average; N3's p orbital along the axis of Vzz holds 1.48 electrons, and the two across it 1.05 each on average; N4's p orbital along the axis of Vzz holds 1.47 electrons, and the two across it 1.06 each on average. These counts move charge from anions to cations, so they compare only between sites with like neighbours, and to about 0.03 electron. In our tests such counts followed large changes of a gradient, but not always those of about 10%.", "Where the asymmetry is near 1, Vzz's sign and axis say little."]}, "run_times": {"this_property": ["r²SCAN+rVV10 single point with electric field gradients (46 atoms, 100 k-points): 20 s on 16 vCPUs (Intel Xeon).", "r²SCAN+rVV10 single point (46 atoms, 100 k-points): 27 s on 16 vCPUs (Intel Xeon).", "Together these used 13 vCPU-minutes."]}}